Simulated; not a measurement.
{"formula": "Nb2SnC", "space_group": "P6_3/mmc", "property": "the elastic constants, and the bulk, shear and Young's moduli", "method": {"name": "small strains, starting from the crystal as relaxed in AM05", "program": "VASP 6.6.1", "run_in": "AM05", "as_run": ["VASP strained the relaxed crystal, in AM05."], "in_general": "The cell is strained slightly along each independent direction, its atoms are relaxed, and the elastic constants are read from the stresses, in the ground state's own method and magnetic order. The moduli are Hill's means for a dense polycrystal at 0 K. They say how a perfect crystal gives at first, and nothing of when it yields or breaks. Our DFT code, VASP or ABINIT gives the forces and stresses, and our own scripts fit the constants to them. Outside our DFT code they also relax the atoms, and they correct VASP's stress for its cutoff."}, "notes": ["VASP strained the relaxed crystal, in AM05."], "values": {"bulk_modulus_in_GPa": 178, "shear_modulus_in_GPa": 91, "Young's_modulus_in_GPa": 234}, "structure": {"cell": {"a": 3.223, "c": 13.771}, "sites": [["Nb", "4f", "1/3", "2/3", 0.5827], ["Sn", "2c", "1/3", "2/3", 0.25], ["C", "2a", 0, 0, 0]], "relaxed_in": "AM05", "starting_structure": "a calculated one from the Materials Project"}, "notes_on_the_results": {"notes": ["Elastic constants in GPa (atoms relaxed under strains of about 2%, x along a and y in the plane of a and b): C₁₁ = 284, C₁₂ = 108, C₁₃ = 136, C₃₃ = 278, C₄₄ = 110.", "A polycrystal, by Hill's mean: bulk modulus 178 GPa, shear modulus 91.2 GPa, Young's modulus 234 GPa, Poisson's ratio 0.28."]}, "run_times": {"this_calculation": ["The learned potential PET-OMat, finite-difference Hessian to precondition DFT's relaxation, 4 runs (8 atoms): 8 to 9 s each on 4 vCPUs (AMD EPYC), summing to 35 s.", "VASP, AM05 relaxation in a fixed cell for the elastic constants, 4 runs (8 atoms, 2,205 k-points, 3 steps): 6.8 to 52 min each on 16 vCPUs (AMD EPYC), summing to 1.7 h.", "Together these used 28 vCPU-hours."]}}